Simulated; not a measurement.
{"formula": "Zr4RhIr2", "space_group": "R-3m", "property": "electric field gradients and quadrupole couplings", "method": {"name": "r²SCAN", "program": "dft", "known_error": "These runs use's own PAW data, which differ from the ground state's."}, "notes": ["The gradients are for atoms at rest. Vzz is the tensor's principal value of largest size. A coupling is the size of eQVzz/h, for the isotope's tabulated quadrupole moment Q (Stone, IAEA, INDC(NDS)-0833, 2021). A site's number counts its element's sites in the structure's order.", "Spin–orbit coupling is left out, which can move the gradients at and beside Ir. In our tests it moved some heavy elements' by next to nothing, and Bi's in Bi₂Se₃ by over half."], "caution": "Some of these results are doubtful; see the notes after them.", "values": {"sites": {"Zr1": {"Vzz_1e21_V_per_m2": -7.63, "asymmetry": 0.0, "isotope": "91Zr", "quadrupole_coupling_size_MHz": 32.5, "highest_NQR_line_MHz": 9.74}, "Zr2": {"Vzz_1e21_V_per_m2": 7.48, "asymmetry": 0.0, "isotope": "91Zr", "quadrupole_coupling_size_MHz": 31.8, "highest_NQR_line_MHz": 9.55}, "Rh": {"Vzz_1e21_V_per_m2": -0.34, "asymmetry": 0.0}, "Ir": {"Vzz_1e21_V_per_m2": 2.72, "asymmetry": 0.0, "Vzz_axis": "along c (towards a neighbouring Zr)", "isotope": "191Ir", "quadrupole_coupling_size_MHz": 53.6, "highest_NQR_line_MHz": 26.8}}}, "structure": {"cell": {"a": 4.6, "c": 22.415}, "sites": [["Zr", "6c", 0, 0, 0.1278], ["Zr", "6c", 0, 0, 0.3782], ["Rh", "3a", 0, 0, 0], ["Ir", "6c", 0, 0, 0.2512]], "relaxed_in": "r²SCAN", "starting_structure": "a calculated one from the Alexandria database"}, "ground_state": {"method": "r²SCAN", "program": "dft", "energy_above_hull_meV_per_atom": 70, "magnetic_order": "none"}, "notes_on_the_results": {"notes": ["By Löwdin's projections in the DFT code, Ir's d orbitals hold 7.96 electrons, and dxy + dx²−y² − (dxz + dyz)/2 − dz² is +0.01, with z along the axis of Vzz. These counts move charge from anions to cations, so they compare only between sites with like neighbours, and to about 0.03 electron. A positive imbalance makes Vzz more positive, but uneven p orbitals, which aren't counted, often outweigh it.", "The gradient at Ir is less sure than the known error says.", "At Zr1, Zr2 and Rh, a coarser mesh of k-points may change the gradient by up to a quarter, or by 0.04 × 10²¹ V/m² where it is small."]}, "run_times": {"this_property": ["r²SCAN single point with electric field gradients (7 atoms, 2,916 k-points): 29 s on 4 vCPUs (AMD EPYC).", "r²SCAN single point with electric field gradients on a coarser k-mesh as a check (7 atoms, 1,372 k-points): 36 s on 4 vCPUs (Intel Xeon).", "r²SCAN single point (7 atoms, 864 k-points): 44 s on 4 vCPUs (Intel Xeon).", "Together these used 7.3 vCPU-minutes."]}}